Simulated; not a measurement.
{"formula": "Pd3PtIn4", "space_group": "R3", "property": "Bader charges", "method": {"name": "r²SCAN, with Bader's analysis of the density", "program": "our DFT code", "known_error": "In our tests on over 100 crystals, our DFT code's and VASP's mean charges of an element differed by 0.01 e in the median, and by about 0.3 e at most, in perchlorates, where our DFT code's match a calculation with all the electrons."}, "notes": ["Sites are numbered by element in the order of the structure's list, and are given only where an element's atoms differ by 0.05 e or more.", "A Bader charge is not an oxidation state: in a salt it's usually smaller, and in an alloy it also counts how the atoms share the space.", "Our own script averages the atoms' charges, and gives any maximum of the density on a bond between two like atoms of a non-metal or metalloid to those atoms.", "Electrons between the atoms, as in an electride, count as an atom's unless the density has a maximum there.", "The values leave out spin–orbit coupling."], "structure": {"cell": {"a": 7.416, "c": 9.015}, "sites": [["Pd", "9b", 0.029, 0.7668, 0], ["Pt", "3a", 0, 0, 0.5303], ["In", "3a", 0, 0, 0.225], ["In", "9b", 0.1053, 0.3945, 0.4337]], "relaxed_in": "r²SCAN", "starting_structure": "a calculated one from the Open Quantum Materials Database"}, "values": {"mean_charges_e": {"Pd": -0.54, "Pt": -0.97, "In": 0.65}, "charges_of_unlike_sites_e": {"In1": 0.61, "In2": 0.66}, "mean_basin_volumes_Å3": {"Pd": 18.6, "Pt": 21.6, "In": 16.4}}, "ground_state": {"method": "r²SCAN", "program": "our DFT code", "energy_above_hull_meV_per_atom": 25, "magnetic_order": "none"}, "run_times": {"this_property": ["Our DFT code, r²SCAN single point with Bader charges (8 atoms, 648 k-points): 52 s on 4 vCPUs (AMD EPYC)."]}}